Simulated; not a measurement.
{"formula": "WO3", "space_group": "P2_1/c", "property": "point defect", "of": {"defect": "F on O's site", "site": ["O", "4e", 0.0229, 0.2406, 0.7353]}, "method": {"name": "DD-RSH-CAM supercell at one k-point, with the atoms relaxed from where r²SCAN left them after a search in PBEsol, and corrected for its size, with r²SCAN's changes of energy in a larger supercell of 128 atoms", "program": "VASP 6.6.1, with our DFT code for the band gap and the permittivities, and pydefect 0.10.1 for the correction", "known_error": "Seventeen donors' levels were 0.19 eV from measured ones on average, but the six deeper than 0.1 eV were 0.4 off and the worst 1.7; those tests had no larger supercell and no relaxation in the hybrid."}, "notes": ["An element's sites are numbered in the order in which the structure lists them.", "The remaining notes are on the crystal's structure and ground state.", "The gap in r²SCAN is typically 20 to 30% too narrow, by our tests."], "caution": "Some of these results are doubtful; see the notes after them.", "structure": {"cell": {"a": 7.341, "b": 7.554, "c": 10.603, "beta": 133.12}, "sites": [["W", "4e", 0.0331, 0.0301, 0.2807], ["W", "4e", 0.4688, 0.5255, 0.7168], ["O", "4e", 0.0229, 0.2406, 0.7353], ["O", "4e", 0.2134, 0.0106, 0.9951], ["O", "4e", 0.2238, 0.0355, 0.5055], ["O", "4e", 0.2787, 0.5339, 0.2787], ["O", "4e", 0.2801, 0.5336, 0.7807], ["O", "4e", 0.5026, 0.7405, 0.2206]], "relaxed_in": "r²SCAN", "starting_structure": "a measured one from the Crystallography Open Database"}, "values": {"stable_charges": null, "transition_levels": null}, "ground_state": {"method": "r²SCAN", "program": "our DFT code", "energy_above_hull_meV_per_atom": 0, "magnetic_order": "none"}, "notes_on_the_results": {"notes": ["Charges from +1 to −1 were calculated, in a supercell of 64 atoms whose images lie 10.5 Å apart. There, at one mean-value k-point, away from Γ, VASP relaxed 26 defect structures with PBEsol, and then, with r²SCAN, the best at each charge that the defect held. A relaxation stops, often at its first step in the second functional, once it is predicted to gain under 4 meV more in the first or 8 meV in the second, and that gain is counted. One that runs out of steps may have up to 50 meV left. The size correction (after Kumagai and Oba) uses a static permittivity of 11 to over 200 by axis. Each of three sites of O had its own search through the charges. The numbers here are for the site O1, on which the defect costs least in r²SCAN, to within 0.05 eV, at a charge of +1. Of the six sites that O has, only three were calculated.", "VASP then relaxed the perfect cell and three of the defect's structures in DD-RSH-CAM, on the same lattice. The perfect cell's atoms moved by up to 0.16 Å, which gained 0.79 eV, and the defect's structures were given the same moves beforehand. The valence-band top is the perfect cell's highest level, moved by r²SCAN's step from its k-point to the true top. The gap of 3.74 eV is DD-RSH-CAM's by our DFT code on r²SCAN's structure, less the 0.02 eV by which relaxing narrowed it at the cell's k-point. These values leave out spin–orbit coupling, which narrows the ground state's gap by 0.08 eV. DD-RSH-CAM's share of exact exchange falls from 100% at short range to 19% at long range, which is the inverse of the crystal's electronic permittivity, and is half way between at 0.4 Å. Where a band edge is made of d levels whose shell isn't full, DD-RSH-CAM's gap can be far too wide: by 1 to 3 eV in the monoxides from MnO to NiO (Liu et al., 2020, J. Phys.: Condens. Matter 32, 015502). In our tests it is 0.7 eV too wide in TiO₂, whose shell is empty, and in LiCoO₂, whose cobalt has no moment, it is 6.5 eV where HSE06 gives 4.2.", "With r²SCAN, VASP also relaxed the states that are stable or nearly so in a larger supercell, of 128 atoms whose images lie 13.0 Å apart, and corrected them likewise. That changed their energies by +0.08 eV at +1. DD-RSH-CAM wasn't run in that cell, and its energies at those charges are given the same changes.", "Its levels in DD-RSH-CAM aren't settled, since at a charge of 0 and −1 a carrier has a wide orbital, which in so small a cell gains up to 0.4 eV too much by exchange with itself.", "Counting from the valence-band top, the study from r²SCAN's energies, in HSE06's gap of 2.9 eV, has (+1/0) shallow, under 0.01 eV from the conduction-band bottom by a hydrogen-like model.", "These further numbers aren't settled. By DD-RSH-CAM's own states, at +1, 0 and −1, (+1/0) lies 0.55 eV below the conduction-band bottom, and (0/−1) lies 0.31 eV below the conduction-band bottom. The energy of so spread an electron depends on the cell. At its one k-point, the perfect crystal's lowest empty level lies 0.24 eV above the conduction-band bottom, and the electron gains up to 0.36 eV by exchange with itself."]}, "run_times": {"this_property": ["Our DFT code, r²SCAN DFPT permittivity and Born charges with their ground state (32 atoms, 36 k-points, 36-point k-mesh for the density and further k-points of its own for the field's response): 2.5 min on 16 vCPUs (AMD EPYC).", "Our DFT code, RPA@r²SCAN dielectric matrix at one q-point with its ground state (32 atoms, 2 k-points, 1,790 empty bands, 150 eV screening cutoff): 66 s on 16 vCPUs (AMD EPYC).", "Our DFT code, DD-RSH-CAM single point (32 atoms, 3×3×3 k-mesh): 2.5 min on 16 vCPUs (AMD EPYC).", "Our DFT code, DD-RSH-CAM's screened stand-in single point with band energies (32 atoms, 3×3×3 k-mesh, bands at 6 k-points): 5.2 min on 16 vCPUs (AMD EPYC).", "Our DFT code, HSE06 single point with band energies (32 atoms, 3×3×3 k-mesh, bands at 6 k-points): 4.5 min on 16 vCPUs (AMD EPYC).", "Our DFT code, r²SCAN single point with band energies (32 atoms, 54 k-points, bands at 4 k-points): 7 s on 16 vCPUs (AMD EPYC).", "Our DFT code, r²SCAN DFPT Γ-point phonons, permittivity and Born charges with their ground state (32 atoms, 36 k-points, 36-point k-mesh for the density and further k-points of its own for the field's response): 10 s on one H100 GPU.", "Our DFT code, r²SCAN DFPT Γ-point phonons with their ground state (32 atoms, 128 k-points): 2.9 min on 16 vCPUs (AMD EPYC).", "pydefect, finite-size charge corrections, 31 runs: 2 to 4 s each on 4 vCPUs (AMD EPYC), summing to 75 s.", "Its runs, timed or not, include those on the perfect crystal, and the semilocal search for the defect's structures."]}}